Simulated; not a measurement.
{"formula": "Rb2Mo3O9(SeO3)", "space_group": "P6_3", "property": "surface energy and band edges", "of": {"face": "(1 0 -1 0)", "termination": "half a plane of O, with half a plane of O at 0.55 Å and O at 0.90 Å beneath it as cut"}, "method": {"name": "r²SCAN on a slab, with HSE06 for the band edges that are marked so", "program": "dft", "known_error": "In our tests on ten faces, ionisation energies were on average 0.4 eV off in HSE06 and 0.8 in r²SCAN, and up to 1.1 and 1.7 too low (MgO), and seven faces' affinities 0.3 and 0.4 eV off on average, and up to 0.9 and 1.2; the surface energy is untested."}, "notes": ["The cut isn't flat, but goes round some atoms.", "The cut breaks 13.6 Rb–O (2.91 to 3.61 Å) and 4.5 Mo–O (2.11 Å) bonds per nm², for the two new faces together.", "The slab is bare and stoichiometric. A learned potential (PET-OMat) chose its cut and starting positions, from which r²SCAN relaxed it, with its middle held. A reconstruction may have been missed.", "The remaining notes are on the crystal's structure and ground state.", "The gap in r²SCAN is typically 20 to 30% too narrow, by our tests."], "caution": "Some of these results are doubtful; see the notes after them.", "structure": {"cell": {"a": 7.301, "c": 12.08}, "sites": [["Rb", "2b", "1/3", "2/3", 0], ["Rb", "2b", "1/3", "2/3", 0.3837], ["Mo", "6c", 0.1341, 0.3396, 0.6662], ["Se", "2a", 0, 0, 0.4359], ["O", "6c", 0.0868, 0.5472, 0.6193], ["O", "6c", 0.1178, 0.8723, 0.4958], ["O", "6c", 0.1223, 0.252, 0.1789], ["O", "6c", 0.2015, 0.405, 0.802]], "relaxed_in": "r²SCAN", "starting_structure": "a calculated one from the Materials Project", "slab": {"atoms": 108, "thickness_A": 19.0, "surface_cell": {"a": 7.3, "b": 12.08, "gamma": 90.0}}}, "values": {"surface_energy_J_per_m2": 0.36, "ionisation_energy_eV": 7.43, "electron_affinity_eV": 4.54, "ionisation_energy_hse06_eV": 8.08, "electron_affinity_hse06_eV": 4.27, "gap_at_face_eV": 2.89, "tensile_surface_stress_averaged_over_directions_N_per_m": 0.6, "outer_atoms_move_out_from_slab_middle_A": {"O": -0.39}}, "ground_state": {"method": "r²SCAN", "program": "dft", "energy_above_hull_meV_per_atom": 0, "magnetic_order": "none"}, "notes_on_the_results": {"notes": ["Relaxing moves O atoms by up to 1.3 Å, so the values are of a face that has rearranged, and may no longer end as it was cut.", "The surface stress isn't converged with thickness: a thinner slab gives 0.2 N/m.", "Another cut of this face gives 0.31 J/m²."]}, "run_times": {"this_property": ["The learned potential PET-OMat, first guess at the structure, which DFT may not use (36 atoms): 16 s on 4 vCPUs (Intel Xeon).", "The learned potential PET-OMat, screening and relaxations of candidate slabs, 4 runs: from 3.3 min (at most 128 atoms, 1 face) to 13 min (at most 200 atoms, 7 faces) on 16 vCPUs, summing to 27 min.", "r²SCAN single point, 10 runs (cell with vacuum): from 14 s (72 atoms, 2 k-points) to 3.2 min (180 atoms, 6 k-points) on 16 vCPUs (AMD EPYC), summing to 8.2 min.", "r²SCAN single point, 5 runs (36 atoms): from 21 s (4 k-points, cell with vacuum) to 76 s (36 k-points) on 4 vCPUs (AMD EPYC), summing to 3.4 min.", "r²SCAN relaxation in a fixed cell, 7 runs (cell with vacuum): from 16 s (36 atoms, 9 k-points, 5 steps) to 1.8 min (108 atoms, 6 k-points, 8 steps) on 16 vCPUs (AMD EPYC), summing to 7.7 min.", "r²SCAN single point with band energies, 3 runs (cell with vacuum): from 32 s (72 atoms, 9 k-points, bands at 8 k-points) to 2.1 min (108 atoms, 6 k-points, bands at 14 k-points) on 16 vCPUs (AMD EPYC), summing to 4.5 min.", "r²SCAN single point with band energies, 2 runs (36 atoms, bands at 1 k-point): 26 s (18 k-points) and 33 s (32 k-points) on 4 vCPUs (AMD EPYC).", "HSE06 single point with band energies (36 atoms, 32 k-points, bands at 2 k-points): 40 s on 32 vCPUs (AMD EPYC).", "HSE06 single point, 3 runs (cell with vacuum): from 27 s (36 atoms, 4 k-points) to 78 s (72 atoms, 2 k-points) on 16 vCPUs (AMD EPYC), summing to 2.9 min.", "Together these used 14 vCPU-hours.", "These runs were for 4 cuts of its faces together."]}}